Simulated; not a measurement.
{"formula": "Ba3Mg8Zn3", "space_group": "Immm", "property": "Bader charges", "method": {"name": "r²SCAN, with Bader's analysis of the density", "program": "our DFT code", "known_error": "In our tests on over 100 crystals, our DFT code's and VASP's mean charges of an element differed by 0.01 e in the median, and by about 0.3 e at most, in perchlorates, where our DFT code's match a calculation with all the electrons."}, "notes": ["Sites are numbered by element in the order of the structure's list, and are given only where an element's atoms differ by 0.05 e or more.", "A Bader charge is not an oxidation state: in a salt it's usually smaller, and in an alloy it also counts how the atoms share the space.", "Our own script averages the atoms' charges, and gives any maximum of the density on a bond between two like atoms of a non-metal or metalloid to those atoms.", "Electrons between the atoms, as in an electride, count as an atom's unless the density has a maximum there."], "values": {"mean_charges_e": {"Ba": 1.08, "Mg": 0.48, "Zn": -2.37}, "charges_of_unlike_sites_e": {"Ba1": 1.13, "Ba2": 1.06, "Mg1": 0.64, "Mg2": 0.33, "Zn1": -1.64, "Zn2": -2.74}, "mean_basin_volumes_Å3": {"Ba": 32.5, "Mg": 21.7, "Zn": 45.5}}, "structure": {"cell": {"a": 4.968, "b": 11.386, "c": 14.413}, "sites": [["Ba", "2a", 0, 0, 0], ["Ba", "4i", 0, 0, 0.3257], ["Mg", "8l", 0, 0.2915, 0.1023], ["Mg", "8l", 0, 0.34, 0.3194], ["Zn", "2d", 0.5, 0, 0.5], ["Zn", "4h", 0, 0.2446, 0.5]], "relaxed_in": "r²SCAN", "starting_structure": "a calculated one from the Alexandria database"}, "ground_state": {"method": "r²SCAN", "program": "our DFT code", "energy_above_hull_meV_per_atom": 76, "magnetic_order": "none"}, "run_times": {"this_property": ["Our DFT code, r²SCAN single point with Bader charges (14 atoms, 288 k-points): 35 s on 16 vCPUs (Intel Xeon)."]}}